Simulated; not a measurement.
{"fragment": "SiF3N(CH3)2", "formula": "SiC2H6NF3", "face": "C49-TiSi₂(021)", "about": "Part of a network of reactions for the thermal atomic layer deposition of TiSi2 on itself. The slab was cut from the crystal at rev-vdW-DF2's lattice (a = 3.537, b = 13.585, c = 3.572 Å), and is 8.6 Å thick, with its lowest 56% of atoms held and Si outermost. In rev-vdW-DF2 it had the lowest surface energy, by only 0.1%, of 34 endings of 9 low-index faces that aren't polar, each in its smallest cell, at chemical potentials midway between those of the film's equilibria with its two neighbouring solids. In rev-vdW-DF2's tests of this slab with Cl, CO and an adatom, a finer k-mesh than the energies' moved an energy of adsorption by up to 0.010 eV (0.7%), a wider cell (where the site was the same) by 0.01 eV (0.8%), and more held layers by 0.04 eV (3.3%), where the percentages are of those energies' mean size. By rev-vdW-DF2's static energies this ending would take up more Si even at the film's Si-poor limit, so a lone fragment here binds to a face that would probably be partly covered. The solid TiSi2 of a cycle's reactions is the usual form, against which this one's static energy is -0.015 eV an atom in rev-vdW-DF2. The film is taken to be this form of the crystal, though it may grow in another, or be amorphous.", "method": "Plane-wave PAW DFT. rev-vdW-DF2 made the structures and vibrations, from starts that learned potentials proposed, and r²SCAN+rVV10, optB88-vdW and RPBE are single points on those structures. optB88-vdW is close kin to rev-vdW-DF2, so their agreement shows little, and RPBE has no dispersion, so it binds large fragments too weakly. A star marks what is adsorbed. Each fragment is alone in its cell on a clean face, where a film that grows is crowded and rough. Energies are electronic, with no zero-point energy unless they say so. The slab is Ti30Si60, with its lowest 50 atoms held, in a cell of 1.36 nm² by 27.5 Å, with a dipole correction. Its k-mesh is 2×2 shifted for structures and 3×3 for energies, which are extrapolated from a Gaussian smearing of 0.2 eV. Each energy had a search for lower electronic states. rev-vdW-DF2's also tested for a magnet, and the other methods have spin only where it found one. Free molecules and solids were relaxed in rev-vdW-DF2 too, in cells and meshes of their own, and each method has one cutoff for them and the slab. Atoms count as bonded within 1.22 times the sum of their covalent radii plus 0.1 Å, and hollows of different stacking aren't told apart. Wavenumbers are with the slab held still, so by the reduced mass the stretch of a bond to one of its atoms is too low, by up to about half where that atom is much the lighter.", "search": "The learned potential PET-MAD relaxed 112 starts, which were made by bringing the free molecule down onto the face, so a form that lies behind a barrier isn't among them. It then tried 96 changes to the lowest. Another learned potential relaxed 144 more starts. DFT relaxed 5 of the proposed structures.", "known_errors": ["Against 9 binding energies of H, O and small molecules on Ru, Rh and Ir, derived from measurements, the mean absolute error was 0.33 eV (29% of the mean size) in rev-vdW-DF2, 0.49 (43%) in r²SCAN+rVV10, 0.33 (29%) in optB88-vdW and 0.29 (25%) in RPBE. In rev-vdW-DF2, all of them were too strong. RPBE's error is mostly that of NH₃ and two alkanes, which it binds too weakly or not at all. In rev-vdW-DF2, 7 differences between them of over 0.2 eV (0.61 on average) were 25% off, and 100% had the right sign. So rev-vdW-DF2 missed our pass mark (0.2 eV and 25%, with differences under 50% off and 85% right in sign). Trends between faces are barely tested. No measured case had a halogen, a precursor or a large ligand, or was on Mo or a compound.", "A random 75 early fragments were searched again, about three times as hard and from another seed. In rev-vdW-DF2 that found a state over 0.1 eV lower (3% of a mean formation energy) in 6 of them, by at most 0.8 eV. The larger ones among them had had about 50 to 65 starts on PET-MAD, where later ones have 112."], "adsorption_energy_eV": {"reaction": "SiF3N(CH3)2(g) → SiF3N(CH3)2*", "rev-vdW-DF2": -0.53, "r²SCAN+rVV10": -0.56, "optB88-vdW": -0.63, "RPBE": 0.22, "range": "0.85 eV, 175% of their mean size (0.10 eV without RPBE)", "signs": "differ, but only by RPBE's"}, "formation_energy_eV": {"reaction": "2 CH4(g) + NH3(g) + SiH4(g) + 3 HF(g) → SiF3N(CH3)2* + 6 H2(g)", "rev-vdW-DF2": -3.1, "r²SCAN+rVV10": -3.21, "optB88-vdW": -3.41, "RPBE": -1.43, "range": "1.98 eV, 71% of their mean size (0.31 eV without RPBE)", "signs": "agree"}, "desorption": {"about": "Whole, by detailed balance with an ideal gas, assuming that every collision sticks with no barrier, on 15 sites a nm². It may react sooner. The adsorbate's atoms vibrate harmonically on a rigid slab, with imaginary modes and those under 50 cm⁻¹ raised to that, which understates the entropy of what is loosely bound.", "°C": [200, 300, 400], "rev-vdW-DF2_zero_point_change_on_adsorbing_eV": 0.02, "free_energy_of_adsorption_at_10_Pa_eV": {"rev-vdW-DF2": [0.75, 1.01, 1.26], "r²SCAN+rVV10": [0.72, 0.97, 1.22], "optB88-vdW": [0.65, 0.9, 1.15]}, "log10_rate_constant_per_s": {"rev-vdW-DF2": [11.9, 12.7, 13.2], "r²SCAN+rVV10": [11.5, 12.4, 12.9], "optB88-vdW": [10.8, 11.7, 12.4], "range": [1.1, 1.0, 0.8]}, "unbound_at_this_structure_or_too_weakly_bound_for_a_rate_in": ["RPBE"]}, "in_rev-vdW-DF2": {"bonded": "no bond to the slab", "bonds_to_the_slab_Å": "none, and the nearest contact is 2.79 Å", "own_bonds_Å": {"C1–N5": 1.47, "N5–C6": 1.47, "N5–Si10": 1.71, "Si10–F11": 1.58, "Si10–F12": 1.58, "Si10–F13": 1.59}, "bader_charge_e": -0.01, "bader_charges_e": {"C1": 0.31, "N5": -1.46, "C6": 0.31, "Si10": 3.25, "F11": -0.85, "F12": -0.85, "F13": -0.84}, "work_function_eV": {"clean": 4.95, "with_it": 4.62}, "largest_move_of_a_slab_atom_Å": 0.03, "wavenumbers_cm-1": "16 25 45 46 57 57 135 161 168 229 234 274 274 315 377 385 403 640 831 928 956 975 1045 1079 1130 1135 1268 1397 1422 1422 1435 1444 1465 2897 2900 2948 2952 3022 3023", "poses_and_their_eV_above_it_on_the_structures_mesh": [["no bond to the slab", 0.0], ["no bond to the slab", 0.07]], "structure_Å": "C1 0.00 0.00 2.98; H2 -0.54 -0.61 2.23; H3 -0.32 -0.33 3.98; H4 -0.28 1.05 2.83; N5 1.45 -0.17 2.80; C6 1.87 -1.57 2.99; H7 2.95 -1.67 2.85; H8 1.59 -1.94 3.99; H9 1.36 -2.21 2.24; Si10 2.49 1.07 3.34; F11 3.96 0.78 2.82; F12 1.97 2.46 2.80; F13 2.58 1.19 4.92"}, "run_times": ["a search for a fragment's poses with the learned potential PET-MAD (103 atoms): 1,686 s on 16 vCPUs (Intel Xeon).", "relaxations with a learned potential, and not DFT (103 atoms): 42 s on one shared H100.", "rev-vdW-DF2 relaxation of a slab, 6 runs (90 to 103 atoms): 52 to 479 s each on 16 vCPUs (AMD EPYC, Intel Xeon).", "rev-vdW-DF2 single point on a slab, with a search for lower electronic states, 3 runs (90 to 103 atoms): 22 to 446 s each on 16 vCPUs (AMD EPYC, Intel Xeon).", "r²SCAN+rVV10 single point on a slab, with a search for lower electronic states, 2 runs (90 to 103 atoms): 124 to 221 s each on 16 vCPUs (AMD EPYC).", "optB88-vdW single point on a slab, with a search for lower electronic states, 2 runs (90 to 103 atoms): 62 to 68 s each on 16 vCPUs (AMD EPYC, Intel Xeon).", "RPBE single point on a slab, with a search for lower electronic states, 2 runs (90 to 103 atoms): 38 to 131 s each on 16 vCPUs (AMD EPYC, Intel Xeon).", "rev-vdW-DF2 force constants of an adsorbate by finite differences in the DFT code, 3 runs (103 atoms): 406 to 461 s each on 16 vCPUs (AMD EPYC)."]}